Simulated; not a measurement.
{"formula": "LaAu2Zn5", "space_group": "Immm", "property": "optical response and colour of a metal", "method": {"name": "r²SCAN", "program": "dft", "known_error": "In our tests on 21 metals, its reflectance near 633 nm missed the measured one by 4 percentage points in the median, but by 19 to 28 in copper, TiN and AuAl₂, and in an earlier test by 38 in VN."}, "notes": ["The spectrum is that of independent particles, without local fields or spin–orbit coupling. The free electrons' damping isn't calculated, but taken as 0.1 eV. The transitions between bands are smeared by 0.1 eV, and their lifetimes, which would smooth peaks and dips, are left out.", "A reflectance is a flat surface's at normal incidence, and the colour is that of its mirror reflection in daylight. They and ε are means over polarisations. The film is free-standing and has that mean ε, and the sunlight is AM1.5G. The sphere is far smaller than the wavelength, and a value for a range is a mean over photon energy.", "r²SCAN puts the filled d bands of Au too high, so any transitions from them begin too low, in a true metal by some tenths of an eV. r²SCAN misplaces the f levels of La, so the transitions from or to them are unreliable.", "The lowest plasmon is taken as the first energy at which ε₁ rises through zero with an ε₂ under 2, or under 5 if that zero is sharp. The strongest peak of energy loss can lie far higher. Over 8 eV ε₁ often grazes zero, so the plasmon can be many eV wide, and another zero could have counted. Its energy hasn't been tested against measurement."], "values": {"unscreened_plasma_energy_of_free_electrons_eV": 5.62, "least_unscreened_plasma_energy_over_polarisations_eV": 4.73, "polarisation_of_plasmon_and_onset": "along a", "lowest_plasmon_eV": 11.85, "interband_onset_eV": null, "reflectance_percent": {"450 nm": 63, "550 nm": 69, "633 nm": 70, "650 nm": 70}, "permittivity_at_633_nm": {"ε1": -14, "ε2": 21}, "interband_ε2": {"0.5 eV": 70, "0.75 eV": 47, "1 eV": 39, "1.25 eV": 31, "1.5 eV": 29, "2 eV": 19, "3 eV": 8.5, "5 eV": 6.5}, "plasmonic_quality_−ε1/ε2_at_633_nm": 0.7, "colour_CIELAB": {"L*": 87, "a*": -2, "b*": 5, "C*": 5}, "sunlight_absorbed_by_an_opaque_piece_percent": 29, "daylight_through_a_10_nm_film_percent": 23, "width_of_hyperbolic_range_eV": 0.0, "absorption_of_a_small_sphere_in_water_um2_per_um3": {"400 to 700 nm": 19, "700 to 1350 nm": 3.8}, "mean_interband_ε2_from_800_to_2500_nm": 41}, "structure": {"cell": {"a": 4.125, "b": 7.225, "c": 10.025}, "sites": [["La", "2a", 0, 0, 0], ["Au", "4j", 0.5, 0, 0.2466], ["Zn", "2d", 0.5, 0, 0.5], ["Zn", "8l", 0, 0.1814, 0.3665]], "relaxed_in": "r²SCAN", "starting_structure": "a calculated one from the Alexandria database"}, "ground_state": {"method": "r²SCAN", "program": "dft", "energy_above_hull_meV_per_atom": 36, "magnetic_order": "none"}, "notes_on_the_results": {"notes": ["The free electrons' plasma energy is 5.62 eV (6.1 along a, 4.7 along b and 6.0 along c). The plasmon is given for light polarised along a, where the crystal conducts best. With the transitions between bands, the lowest plasmon lies at 11.85 eV, where that polarisation's ε₁ rises through zero and ε₂, with the free electrons' part, is 1.0.", "For light polarised along a, the ε₂ of the transitions between bands is already over 1 at 0.3 eV, the lowest energy that is looked at, so no onset is given. A clear window, in which it stays under 1 just above the plasmon, is looked for only where the plasmon lies under 5 eV.", "At 633 nm, depending on the polarisation, it reflects 71% along a, 68% along b and 71% along c, a contrast of 4 points by the unrounded values.", "The absorption of a small sphere of it in water has no strong, clear peak between 0.5 and 5 eV, but rises to 79 μm² per μm³ by 5 eV. The sphere's plasmon needs ε₁ near −3.5 and a small ε₂."]}, "run_times": {"this_property": ["r²SCAN single point with independent-particle optics (8 atoms, 432 k-points, 216-point k-mesh for the optics, 113 bands, k·p interpolation between the k-points): 81 s on 4 vCPUs (AMD EPYC)."]}}